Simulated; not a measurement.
{"film": "amorphous In–Ga oxide (In:Ga = 3:1)", "defect": "one H in an oxygen vacancy", "series": "Single H atoms in oxygen vacancies in amorphous In–Ga oxide (In:Ga = 3:1), from site to site", "method": "Plane-wave PAW DFT in our DFT code, at the one k-point (¼, ¼, ¼) and at the film's own fixed lattice. r²SCAN found the structures, with the middle of a smooth cutoff at 330 eV in the searches and then at 540 eV. HSE06, DD-PBE0 and HISS are single points at those structures, at 510 eV. DD-PBE0 has 1/ε∞ = 0.255 of exact exchange, by the film's calculated ε∞, and HISS is a double range-separated hybrid. An even number of electrons was relaxed without spin, and then tested for a lower magnetic state in r²SCAN, but in the hybrids only at saddles with a narrow gap. \"HSE06, relaxed\" is no single point, but has each structure converged again in HSE06. At each charge DFT relaxed starting structures about the site, and for a full shell that stayed there a learned potential proposed more. The lowest form at the site was taken, which needn't be the lowest in the cell. Where hops were searched, it then settled, step by step, into any lower minimum that it reaches with its electrons kept, either over less than 0.2 eV or, if that minimum is no hop away, by a way no higher than its lowest hop. Values are for the settled form unless they say otherwise. Only forms with the H on metal were searched, and a hydroxyl beside trapped electrons may lie lower. Further electrons count as the defect's if a metal within 4.2 Å of the H has a good share of them, so their trap may be a new bond beside it. Some starts at −1 moved metals or an O by 1 to 3 Å to make room for one, and how fast such a form arises is unknown. The learned potential followed up only the first round of those starts, and only where that gave a new or lower form. A formation energy has the Fermi level at the conduction edge, counts O from ½O₂ and H from ½H₂ at rest, and has Kumagai and Oba's correction for a charge's images. A level (q/q′) is the Fermi level at which those charges tie. Levels are counted from the same method's conduction edge in the perfect cell, with its atoms at rest, so a negative one is in the gap and a positive one in the band. That edge is at Γ, from a 2×2×2 mesh. Electrons that spread over more than a quarter of the atoms are the band's, and give no value. Atoms' shares and charges, lengths and harmonic wavenumbers are r²SCAN's. A free energy adds the ideal gas and three modes for each atom that comes or goes, and no other change in the film's vibrations or edges. To see whether the glass itself had relaxed, each full shell's form was undone, with any missing O put back in the best of up to 25 holes. A form one hop away wasn't, and may include such a gain. It's the end of one of the lowest few hops, and others may end lower. In, Ga and Zn count as bonded to O within 2.65, 2.35 and 2.5 Å, and to H within 2.45, 2.2 and 2.25. A bond to O is broken or made if it passes that by 0.15 Å on both sides. Coordinates are in Å from the O, the vacant site, the H or the middle of two H.", "film's_making": "The film is modelled by 8 cubic, periodic and stoichiometric cells of 180 atoms, with no surface and no hydrogen of their own. A learned potential cooled each from a melt, at 10 K/ps from 1,900 to 700 K, at no pressure. r²SCAN relaxed the cells to zero pressure, though a cube keeps a shear stress of about 1 GPa, and aged them: it put a vacancy (neutral, and +2) or a proton at each O, or a hydride beside each metal atom, relaxed, undid that and relaxed again, and kept any form that was over 0.04 eV lower with no O–O or metal–metal bond. A wider search can still find lower ones. A sputtered or ALD film isn't made so, and its structure may differ.", "known_errors": "At 34 sites r²SCAN's search was repeated with twice the effort and another seed. Of their 60 forms, 49 kept their energy within 0.05 eV. Seven came out lower, by up to 0.4 eV (about 30% of r²SCAN's gap), and four higher, by up to 0.75. Forms in five compositions were relaxed again in cells eight times as large, in r²SCAN at the lower cutoff and with no new search. Some bare vacancies then gave their electrons to the band, and fell by 0.4 to 1.5 eV (30% of r²SCAN's gap or more), so the small cell can hold forms that a film wouldn't. They were all three neutral ones whose filled level lay within 0.3 eV of the conduction edge, three of 13 from there to 0.7, and seven of nine at +1 within 0.6, but none of 13 deeper forms. With electrons kept at the defect, 39 levels moved by 0.05 eV (root mean square; 4% of that gap), and 81 formation energies by 0.06, but 20 others, in which more than five atoms move over 0.5 Å, by 0.18 (15%). At the same structures, 16 r²SCAN levels differed in VASP by 0.04 eV, and 40 formation energies by 0.07 (root mean squares; 3 and 5% of the gap). From each method's conduction edge, 29 levels lay on average 0.57 eV higher in r²SCAN than in the RPA with G₀W₀'s edge, and 0.40 higher in HSE06 (19 and 14% of G₀W₀'s gap). DD-PBE0's and HISS's differed from the RPA's by 2 and 5% of it (root mean squares), though their gaps are 17% wider. Those tests were made before starts that rearrange the film were added at −1. With about twice the starts, that form's energy then stayed within 0.05 eV at 11 of 16 sites, fell at two, by up to 0.7 eV (about half of r²SCAN's gap), and rose at three, by up to 0.5. In cells eight times as large, 20 forms with two electrons trapped beside one H were relaxed again too. Five of the nine whose filled level lay over r²SCAN's conduction edge or within 0.3 eV of it gave them to the band, but none of 11 deeper ones. With their electrons kept, their levels moved by 0.05 eV (root mean square; 3% of r²SCAN's gap). ", "lab_check": "We found no measured thermodynamic level or formation energy of this defect in an amorphous film, so those and their trends with composition are unchecked. In crystalline ZnO, r²SCAN makes H on an O site a shallow donor, as is observed. Five of hydrogen's harmonic wavenumbers in crystalline ZnO and In₂O₃ were 5.3% from measured ones in r²SCAN (root mean square, with the stretches' anharmonicity taken out), which just misses our bar of 5%. This defect's two were 8% low and 5% high. HSE06's gap of amorphous InGaZnO₄ is 21% under measured ones, and DD-PBE0's and HISS's are 8 to 9% over.", "cell": {"atoms": "In54 Ga18 O108", "side_Å": 13.35, "film's_density_g/cm³": 6.51}, "site": "cell 3, site 103 (In4), an O that was chosen at random, apart from its cell's others", "that_O_in_the_perfect_film": {"its_metals_(and_how_many_O_each_has)": "In at 2.03 Å (6 O), In at 2.07 Å (5 O), In at 2.16 Å (6 O), In at 2.50 Å (6 O)", "Bader_charge_e": -1.27, "electron's_potential_energy_over_the_mean_at_O_eV": 0.08, "atoms_within_3.5_Å_xyz": "O 0.00 0.00 0.00; In 2.00 0.10 -0.35; In -0.78 0.82 -1.73; In -1.25 0.75 1.60; In -0.04 -2.11 1.35; O -2.55 0.86 -0.30; O 0.27 -0.32 2.69; O 1.67 -2.22 -0.01; O 1.40 0.39 -2.47; O -2.12 -1.22 1.53; O -0.23 2.50 1.86; O -0.22 -1.86 -2.60; O -0.29 2.86 -1.47; O 2.74 1.28 1.48; Ga -3.32 -0.95 0.15"}, "cell's_gap_eV": {"r²SCAN": 1.28, "HSE06": 2.26, "DD-PBE0": 3.0, "HISS": 3.2, "HSE06, relaxed": 2.31}, "calculated_static_permittivity_in_the_correction": 15.0, "charges": [{"charge": "+1", "starting_structures": "28", "hydrogen_is": "H on metal", "hydrogen": [{"nearest_O_Å": 2.389, "its_metals": "In at 1.73 Å (5 O), In at 2.09 Å (5 O)", "Bader_charge_e": -0.39}], "from_the_chosen_site_Å": 0.52, "film's_change": {"furthest_move": "O by 1.12 Å", "move_over_0.5_Å": "4 O and 4 In", "bonds_broken": "5 In–O and 1 Ga–O", "bonds_made": "5 In–O and 1 Ga–O"}, "atoms_within_3.5_Å_xyz": "H 0.00 0.00 0.00; In 1.70 -0.22 -0.20; In -0.91 0.27 -1.86; O -2.36 0.23 -0.27; In -1.81 0.25 1.83; O -0.36 -1.04 2.46; O -0.55 1.87 1.87; O 1.17 -0.02 -2.54; O -0.56 2.38 -1.50; O 1.39 -2.57 -0.07; O -0.78 -1.93 -2.29; O 2.48 0.87 1.67; O 2.60 1.76 -0.82; In 0.15 -2.88 1.61; In -1.16 3.19 0.41", "H's_wavenumbers_cm⁻¹": [1800, 897, 520], "formation_energy_eV": {"r²SCAN": 2.34, "HSE06": 2.29, "DD-PBE0": 2.62, "HISS": 2.89, "HSE06, relaxed": 2.32}, "of_which_the_images'_correction_in_r²SCAN_eV": 0.12, "a_lower_form_one_hop_away": {"hop": "from H on metal to a hydroxyl", "barrier_in_r²SCAN_eV": 0.86, "formation_energy_eV": {"r²SCAN": 1.76, "HSE06": 1.53, "DD-PBE0": 1.88, "HISS": 2.19, "HSE06, relaxed": 1.57}}, "to_add_for_a_free_energy_eV": {"note": "Those two gases can't be in equilibrium together. In H₂, water sets a far lower potential for O, which wasn't calculated."}}, {"charge": "0", "starting_structures": "3, of which 3 gave electrons to the conduction band", "no_form": "r²SCAN found none here, and the hybrids weren't tried."}, {"charge": "−1", "starting_structures": "73, of which 51 gave electrons to the conduction band, 5 went to another place or bonding and 1 trapped their charge elsewhere in the film", "hydrogen_is": "H on metal", "hydrogen": [{"nearest_O_Å": 2.297, "its_metals": "In at 1.70 Å (4 O), In at 2.03 Å (4 O)", "Bader_charge_e": -0.37}], "trapped_electrons": {"of_the_highest_filled_level": "Ga with 3 O has 27% (and gains 0.84 e), In with 4 O has 11% (and gains 0.29 e)", "closest_of_those_metals": "Ga–In at 2.82 Å, against 3.36 in the perfect film"}, "from_the_chosen_site_Å": 0.97, "film's_change": {"furthest_move": "O by 3.66 Å", "move_over_0.5_Å": "5 O and 2 In", "bonds_broken": "5 In–O and 3 Ga–O", "bonds_made": "4 In–O and 2 Ga–O"}, "atoms_within_3.5_Å_xyz": "H 0.00 0.00 0.00; In 1.59 -0.60 0.05; In -1.51 0.02 -1.34; O -1.78 -1.45 0.11; O -0.67 1.97 -1.42; O -0.68 1.37 2.04; In -2.03 -0.18 1.95; O 2.52 1.27 -0.72; In -1.38 2.62 0.55; O 2.38 0.47 1.84; O -2.92 0.95 0.09; O -0.52 -1.35 2.72; O 1.18 -2.90 0.18; Ga 2.19 0.52 -2.53; O -0.64 -2.37 -2.38", "H's_wavenumbers_cm⁻¹": [1898, 653, 608], "trapped_electrons'_Kohn–Sham_level_eV": {"r²SCAN": -0.22, "HSE06": -0.74, "DD-PBE0": -1.43, "HISS": -1.26, "HSE06, relaxed": -0.8}, "formation_energy_eV": {"r²SCAN": 5.96, "HSE06": 5.68, "DD-PBE0": 5.37, "HISS": 5.78, "HSE06, relaxed": 5.62}, "of_which_the_images'_correction_in_r²SCAN_eV": 0.05, "to_add_for_a_free_energy_eV": {"note": "Those two gases can't be in equilibrium together. In H₂, water sets a far lower potential for O, which wasn't calculated."}}], "level_(+1/−1)_from_the_conduction_edge_eV": {"r²SCAN": 1.81, "HSE06": 1.69, "DD-PBE0": 1.38, "HISS": 1.44, "HSE06, relaxed": 1.65}, "that_level_with_the_lower_forms_one_hop_away_eV": {"r²SCAN": 2.1, "HSE06": 2.07, "DD-PBE0": 1.75, "HISS": 1.79, "HSE06, relaxed": 2.03}, "stable_charge_at_the_conduction_edge,_before_any_hop": {"r²SCAN": "+1", "HSE06": "+1", "DD-PBE0": "+1", "HISS": "+1", "HSE06, relaxed": "+1"}, "those_methods_agree_on_it": true, "formation_energy_of_this_site's_vacancy_with_no_H,_before_any_settling_elsewhere,_by_charge_eV": {"+2": {"r²SCAN": 2.42, "HSE06": 2.56, "DD-PBE0": 3.23, "HISS": 3.68, "HSE06, relaxed": 2.6}, "0": {"r²SCAN": 2.72, "HSE06": 2.39, "DD-PBE0": 2.42, "HISS": 2.72, "HSE06, relaxed": 2.38}}, "energy_of_filling_it_from_H₂,_for_each_H,_with_electrons_at_the_conduction_edge_eV": {"from charge 0 to +1": {"r²SCAN": -0.38, "HSE06": -0.1, "DD-PBE0": 0.2, "HISS": 0.17, "HSE06, relaxed": -0.05}, "from charge +2 to +1": {"r²SCAN": -0.08, "HSE06": -0.27, "DD-PBE0": -0.61, "HISS": -0.79, "HSE06, relaxed": -0.28}}, "notes": ["At charge −1, in r²SCAN, the highest filled level lies over the conduction edge or within 0.3 eV of it, so in a larger cell the band may take its electrons.", "At charge −1, a start whose charge was trapped further off, and so doesn't count as this defect's, lay 0.9 eV lower in the search.", "At charge −1, a start in which the vacancy or its H went to another place or bonding lay 1.4 eV lower in the search."], "note_on_the_runs": "A run of rough relaxations has up to four, with the time of all and the steps of the longest.", "run_times": ["rough r²SCAN relaxations of a search, in our DFT code, 19 runs (180 atoms): 38 to 683 s each on 8 vCPUs (AMD EPYC, Intel Xeon).", "relaxations with a learned potential, and not DFT, 2 runs (180 atoms): 4 to 8 s each on one shared H100.", "rough r²SCAN relaxations of a search, in our DFT code, 27 runs (180 atoms): 134 to 3,085 s each on 4 vCPUs (AMD EPYC, Intel Xeon).", "r²SCAN relaxation and single point, in our DFT code, 5 runs (180 atoms): 175 to 431 s each on 8 vCPUs (AMD EPYC, Intel Xeon).", "single points in HSE06, DD-PBE0, HISS, with the search for lower states, in our DFT code, 2 runs (180 atoms): 47 to 59 s each on one H100.", "HSE06 relaxation and single point, in our DFT code, 2 runs (180 atoms): 24 to 29 s each on one H100.", "r²SCAN force constants by finite differences, in our DFT code, 3 runs (180 atoms): 208 to 1,006 s each on 8 vCPUs (AMD EPYC, Intel Xeon).", "the molecule O₂ in each method, in our DFT code (2 atoms): 43 s on one H200.", "the molecule H₂ in each method, in our DFT code (2 atoms): 44 s on one H200.", "single points in HSE06, DD-PBE0, HISS, with the search for lower states, in our DFT code (180 atoms): 824 s on 16 vCPUs (AMD EPYC).", "HSE06 relaxation and single point, in our DFT code (180 atoms): 433 s on 16 vCPUs (AMD EPYC).", "single points in r²SCAN, HSE06, DD-PBE0, HISS, with the search for lower states, in our DFT code (180 atoms): 4,662 s on 32 vCPUs (Intel Xeon).", "single points in HSE06, with the search for lower states, in our DFT code (180 atoms): 46 s on one H100."]}